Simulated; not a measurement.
{"formula": "MgCdGe2As4", "space_group": "I-4", "property": "point defect", "of": {"defect": "O on As's site"}, "method": {"name": "HSE06 supercell at one k-point, with the atoms held where r²SCAN+rVV10 left them after a search in PBEsol, and corrected for its size", "program": "VASP 6.6.1, with our DFT code for the band gap and the permittivities, our DFT code for the step to the valence-band top, and pydefect 0.10.1 for the correction", "known_error": "Twenty donors' levels were 0.13 eV from measured ones on average, but the eight deeper than 0.1 eV were 0.3 off and the worst 1.2; it binds localised holes less deeply than our study in r²SCAN, by up to 2 eV in the widest gaps. Any check of this hybrid's levels against measurement, here or in the notes, used r²SCAN's step from the supercell's highest filled level to the valence-band top. None was repeated with the hybrid's own step, which is used here. That step is calculated in our DFT code, and is taken to be the same in VASP."}, "notes": ["Charges from +1 to −1 were calculated, in a supercell of 48 atoms whose images lie 10.9 Å apart. There, at one mean-value k-point, away from Γ, VASP relaxed eleven defect structures with PBEsol, and then, with r²SCAN+rVV10, the best at each charge that the defect held. A relaxation stops, often at its first step in the second functional, once it is predicted to gain under 4 meV more in the first or 8 meV in the second, and that gain is counted. One that runs out of steps may have up to 50 meV left. The size correction (after Kumagai and Oba) uses a static permittivity of 13.7 to 13.9 by axis.", "Only the nearest neighbours are listed, so longer bonds may be left out."], "caution": "Some of these results are doubtful; see the notes after them.", "structure": {"cell": {"a": 5.949, "c": 11.142}, "sites": [["Mg", "2a", 0, 0, 0], ["Cd", "2c", 0, 0.5, 0.25], ["Ge", "2b", 0, 0, 0.5], ["Ge", "2d", 0, 0.5, 0.75], ["As", "8g", 0.2232, 0.2532, 0.6232]], "relaxed_in": "r²SCAN+rVV10", "starting_structure": "a calculated one from the Open Quantum Materials Database"}, "values": {"host_band_gap_eV": 1.11, "stable_charges": [1, 0, -1], "transition_levels": [{"charges": "+1/0", "above_valence_band_eV": 0.45, "below_conduction_band_eV": 0.66}, {"charges": "0/-1", "above_valence_band_eV": 0.57, "below_conduction_band_eV": 0.54}]}, "ground_state": {"method": "r²SCAN+rVV10", "program": "our DFT code", "energy_above_hull_meV_per_atom": 6, "magnetic_order": "none"}, "notes_on_the_results": {"notes": ["VASP then ran HSE06 on four of the defect's structures and on the perfect cell, with the atoms held. Those are the states that were stable in r²SCAN or might become so, and the hybrid hasn't tested any other charge. The valence-band top is the perfect cell's highest level, moved by HSE06's own step from its k-point to the true top, and the gap of 1.1 eV is HSE06's by our DFT code. The step from the perfect cell's highest filled level to the valence-band top is 0.39 eV, by two HSE06 runs in our DFT code on r²SCAN+rVV10's structures: the perfect supercell at its one k-point, and the crystal's own cell on a k-mesh. Having only one k-point shifts that level, usually downwards through the exact exchange, and counting the step from it cancels that error.", "As the Fermi level rises through the gap, the defect's charge goes from +1 to 0, then −1. (+1/0) lies 0.45 eV above the valence-band top and 0.66 eV below the conduction-band bottom. (0/−1) lies 0.57 eV above the valence-band top and 0.54 eV below the conduction-band bottom.", "Counting from the valence-band top, the study from r²SCAN+rVV10's energies, in the same gap, has (+1/0) unsettled at 0.29 eV; (0/−1) at 0.53 eV. That study's energy at a charge of 0 isn't plain r²SCAN's, whose self-interaction tends to spread a carrier. The trapped hole's energy is taken from its orbital, as calculated in the same structure without that carrier.", "At a charge of +1, it has 2 Ge at 1.99 Å and 1 Mg at 2.07 Å, where As had 2 Ge at 2.43 Å, 1 Mg at 2.60 Å and 1 Cd at 2.64 Å (of which 1 Cd is now 3.51 Å away), and lies 0.5 Å off the site. At a charge of 0, with one unpaired electron and 42% of the atoms' spin on one Ge, it has 1 Ge at 1.83 Å, 1 Mg at 1.97 Å and 1 Cd at 2.41 Å, where As had 2 Ge at 2.43 Å, 1 Mg at 2.60 Å and 1 Cd at 2.64 Å (of which 1 Ge is now 3.11 Å away), and lies 0.7 Å off the site. At a charge of −1, it has 1 Ge at 1.82 Å, 1 Mg at 1.94 Å and 1 Cd at 2.35 Å, where As had 2 Ge at 2.43 Å, 1 Mg at 2.60 Å and 1 Cd at 2.64 Å (of which 1 Ge is now 3.09 Å away), and lies 0.9 Å off the site.", "With self-interaction taken out, the study in r²SCAN traps a hole 0.53 eV from the valence-band top, at a charge of 0. Methods can differ by half an eV or more on such a carrier, even on one structure.", "The charge 0 is stable by only 0.06 eV, which is within this method's error, so it may not be stable at all.", "The remaining notes are on the crystal's structure and ground state.", "At its size, the gap in r²SCAN+rVV10 is typically 20 to 40% too narrow, by our tests, and can be under half the real one."]}, "run_times": {"this_property": ["Our DFT code, r²SCAN single point, 2 runs (8 atoms): 10 s (4×4×4 k-mesh) and 13 s (200 k-points) on 4 vCPUs.", "Our DFT code, r²SCAN single point with band energies, 3 runs (8 atoms): from 9 s (128 k-points, bands at 3 k-points) to 23 s (128 k-points, bands at 97 k-points) on 4 vCPUs, summing to 45 s.", "Our DFT code, HSE06 single point with band energies (8 atoms, 75 k-points, bands at 2 k-points): 60 s on 16 vCPUs (AMD EPYC).", "Our DFT code, r²SCAN DFPT Γ-point phonons, permittivity and Born charges with their ground state (8 atoms, 200 k-points, further k-points of its own for the field's response): 2.7 min on 16 vCPUs (AMD EPYC).", "pydefect, finite-size charge corrections, 15 runs: 2 to 4 s each on 4 vCPUs, summing to 37 s.", "Our DFT code, HSE06 single point of the perfect supercell for the step to the valence-band top (48 atoms, 1 k-point): 13 s on 16 vCPUs (Intel Xeon).", "Our DFT code, HSE06 single point with band edges for the step to the valence-band top (8 atoms, 125 k-points): 24 s on 16 vCPUs (Intel Xeon).", "Its runs, timed or not, include those on the perfect crystal, and the semilocal search for the defect's structures."]}}